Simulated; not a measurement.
{"formula": "Zr5RuRh4", "space_group": "P4/mmm", "property": "electric field gradients and quadrupole couplings", "method": {"name": "r²SCAN", "program": "dft", "known_error": "In our tests on 74 crystals, 83 quadrupole couplings of various elements lay typically 10% from the measured ones, and within 25% four times in five, though small ones can be far off."}, "notes": ["The gradients are for atoms at rest. Vzz is the tensor's principal value of largest size. A coupling is the size of eQVzz/h, for the isotope's tabulated quadrupole moment Q (Stone, IAEA, INDC(NDS)-0833, 2021). A site's number counts its element's sites in the structure's order."], "structure": {"cell": {"a": 3.254, "c": 16.61}, "sites": [["Zr", "1a", 0, 0, 0], ["Zr", "2g", 0, 0, 0.2006], ["Zr", "2g", 0, 0, 0.4013], ["Ru", "1d", 0.5, 0.5, 0.5], ["Rh", "2h", 0.5, 0.5, 0.1012], ["Rh", "2h", 0.5, 0.5, 0.3017]], "relaxed_in": "r²SCAN", "starting_structure": "a calculated one from the Alexandria database"}, "values": {"sites": {"Zr1": {"Vzz_1e21_V_per_m2": -0.91, "asymmetry": 0.0, "isotope": "91Zr", "quadrupole_coupling_size_MHz": 3.89, "highest_NQR_line_MHz": 1.17}, "Zr2": {"Vzz_1e21_V_per_m2": -0.62, "asymmetry": 0.0, "isotope": "91Zr", "quadrupole_coupling_size_MHz": 2.65, "highest_NQR_line_MHz": 0.795}, "Zr3": {"Vzz_1e21_V_per_m2": -0.34, "asymmetry": 0.0, "isotope": "91Zr", "quadrupole_coupling_size_MHz": 1.43, "highest_NQR_line_MHz": 0.43}, "Ru": {"Vzz_1e21_V_per_m2": 1.72, "asymmetry": 0.0, "Vzz_axis": "along c", "isotope": "101Ru", "quadrupole_coupling_size_MHz": 19.1, "highest_NQR_line_MHz": 5.73}, "Rh1": {"Vzz_1e21_V_per_m2": 0.58, "asymmetry": 0.0}, "Rh2": {"Vzz_1e21_V_per_m2": -0.63, "asymmetry": 0.0}}}, "ground_state": {"method": "r²SCAN", "program": "dft", "energy_above_hull_meV_per_atom": 62, "magnetic_order": "none"}, "notes_on_the_results": {"notes": ["By Löwdin's projections, Ru's d orbitals hold 7.43 electrons, and dxy + dx²−y² − (dxz + dyz)/2 − dz² is −0.05, with z along the axis of Vzz. These counts move charge from anions to cations, so they compare only between sites with like neighbours, and to about 0.03 electron. A positive imbalance makes Vzz more positive, but uneven p orbitals, which aren't counted, often outweigh it.", "At Zr1, Zr2, Zr3, Rh1 and Rh2, a coarser mesh of k-points may change the gradient by up to a quarter, or by 0.04 × 10²¹ V/m² where it is small."]}, "run_times": {"this_property": ["r²SCAN single point with electric field gradients, 2 runs (10 atoms): 8 s (1,176 k-points) and 21 s (2,352 k-points) on 16 vCPUs (AMD EPYC).", "r²SCAN single point (10 atoms, 484 k-points): 35 s on 4 vCPUs (Intel Xeon).", "Together these used 10 vCPU-minutes."]}}